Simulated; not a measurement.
{"formula": "LaAg2In", "space_group": "P6_3/mmc", "property": "relaxed structure and formation energy", "method": {"name": "r²SCAN", "program": "dft", "known_error": "On alloys and other crystals with few anions or none in our tests, it missed measured formation enthalpies by 0.05 eV per atom and volumes by 1.5% on average. Its competing phases and elements may have used any of our builds. Put on one zero, their energies agreed within 0.13 meV per atom in nine of ten, but about one magnetic run in fifty ended in another state."}, "notes": ["A learned potential took the relaxation's first steps, and DFT finished it. No distortion of lower symmetry was looked for, except any that an order of spins or orbitals brings, so the crystal may be unstable against one.", "The hull is built from a list of measured and predicted phases of these elements, in the same method. Most of those were relaxed by a learned potential and then loosely by DFT, which in a few left the potential's cell as it was.", "In our tests the cohesive energies of 22 transition metals missed by 0.4 eV per atom on average, and a compound carries its elements' errors in proportion.", "The states at the Fermi level are averaged over about 0.1 eV.", "The formation energy is relative to double hcp La, fcc Ag and tetragonal In."], "structure": {"cell": {"a": 4.912, "c": 9.219}, "sites": [["La", "2c", "1/3", "2/3", 0.25], ["Ag", "4f", "1/3", "2/3", 0.5896], ["In", "2a", 0, 0, 0]], "relaxed_in": "r²SCAN", "before_relaxation": {"source": "a calculated one from the Open Quantum Materials Database", "space_group": "P6_3/mmc", "cell": {"a": 4.934, "c": 9.186}, "sites": [["La", "2c", "1/3", "2/3", 0.25], ["Ag", "4f", "1/3", "2/3", 0.5901], ["In", "2a", 0, 0, 0]]}}, "values": {"formation_energy_eV_per_atom": -0.383, "energy_above_hull_meV_per_atom": 35, "cohesive_energy_eV_per_atom": 3.4, "band_gap_eV": 0.0, "states_at_fermi_level_per_eV_per_atom": 0.71, "unenhanced_sommerfeld_coefficient_mJ_per_K2_per_mol_of_atoms": 1.66, "density_g_per_cm3": 8.09, "volume_Å3_per_atom": 24.08, "magnetic_order": "none", "dimensions_of_bonding": 3, "is_polar": false, "nearest_neighbours_Å": {"Ag–In": 2.95, "La–Ag": 3.13}, "neighbours": {"La": "8 Ag (2 at 3.13 and 6 at 3.20 Å) and 6 In at 3.65 Å", "Ag": "3 In at 2.95 Å, 4 Ag (1 at 2.96 and 3 at 3.28 Å) and 4 La (1 at 3.13 and 3 at 3.20 Å)", "In": "6 Ag at 2.95 Å and 6 La at 3.65 Å"}, "lowest_mixture_of_other_formulas": [{"formula": "LaAg4In", "space_group": "F-43m", "share_of_atoms": 0.5, "formation_energy_eV_per_atom": -0.29, "structure_is_from": "Alexandria"}, {"formula": "LaAgIn", "space_group": "Imm2", "share_of_atoms": 0.5, "formation_energy_eV_per_atom": -0.546, "structure_is_from": "Alexandria"}], "energy_above_that_mixture_meV_per_atom": 35}, "measured": ["Measured on LaInAg2 (Fm-3m): volume 22.90 Å³/atom (diffraction)."], "notes_on_the_results": {"notes": ["Another structure of this formula, a measured one (COD 1509645) in space group Fm-3m, lies 20 meV per atom below the crystal. That structure has a formation energy of −0.403 eV per atom and 23.3 Å³ per atom, and is listed with 4 atoms in its primitive cell. On its own mesh of k-points, that structure's gap is zero in r²SCAN.", "No lower state came from starting with parallel or opposed spins."]}, "run_times": {"relaxation_and_ground_state": ["The learned potential PET-MAD, first guess at the structure, which DFT may not use (8 atoms): 12 s on 4 vCPUs (Intel Xeon).", "r²SCAN single point, 8 runs (8 atoms): from 8 s (75 k-points, spin-polarised) to 31 s (196 k-points, spin-polarised, light settings) on 4 vCPUs, summing to 2.5 min.", "r²SCAN single point, 3 runs (16 atoms, spin-polarised, light settings): from 6 s (98 k-points) to 22 s (96 k-points) on 16 vCPUs, summing to 39 s.", "r²SCAN relaxation (8 atoms, 256 k-points, 7 steps): 37 s on 4 vCPUs (Intel Xeon).", "r²SCAN single point with band energies (8 atoms, 320 k-points, bands at 114 k-points): 32 s on 4 vCPUs (Intel Xeon).", "Together these used 26 vCPU-minutes."]}}